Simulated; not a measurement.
{"series": "Ions by the loss of X from Ru(MeCp)X, in the gas", "what_changes": "the ligand X", "about": "These values are gathered from the members' own records, and the series may have further members that aren't given here. A pair of members is compared in the methods that have both. The methods disagree on it if two put it in opposite orders, each by more than any stated margin, and it's otherwise too close to tell if one is within that margin. Signs are counted likewise. A percentage is null where the mean size is within the margin. Agreement between methods doesn't show that they're right.", "quantities": [{"quantity": "the threshold at 0 K of dissociative attachment, with the electron on what is lost, in eV", "methods_and_checks": ["A threshold is the least energy that an electron has to bring for the parts at rest, with no barrier or resonance calculated, and a negative one means that the step gives out energy. Single points in PySCF, in a triple-zeta basis with diffuse functions (quadruple zeta for CCSD(T)), on ωB97X-D3(BJ) structures, with a shared spin–orbit shift and, unless the value is vertical, zero-point energy. A member may never have been made. Each ion has the lowest form that any start reached. Other isomers weren't searched for, and may lie lower. Thresholds of attachment aren't checked against measurements."], "members": [{"member": "e⁻ + Ru(MeCp)2 → Ru(MeCp) + MeCp⁻ (X = MeCp, methylcyclopentadienyl)", "ωB97M-V": 4.26, "PBE0-D3(BJ)": 4.28, "r²SCAN-D4": 4.29, "B2GP-PLYP-D3(BJ)": 4.64}, {"member": "e⁻ + Ru(MeCp)H → Ru(MeCp) + H⁻ (X = H)", "ωB97M-V": 2.44, "PBE0-D3(BJ)": 2.53, "r²SCAN-D4": 2.6, "B2GP-PLYP-D3(BJ)": 2.7, "CCSD(T)": 2.61}, {"member": "e⁻ + Ru(MeCp)(NH2) → Ru(MeCp) + NH2⁻ (X = NH2, amido)", "ωB97M-V": 3.27, "PBE0-D3(BJ)": 3.38, "r²SCAN-D4": 3.48, "B2GP-PLYP-D3(BJ)": 3.42, "CCSD(T)": 3.44}], "agreement": {"margin": 0.05, "all methods": {"on_each_member's_sign": {"agree": 3, "disagree": 0}, "on_each_pair's_order": {"agree": 3, "disagree": 0}}, "PBE0-D3(BJ) against ωB97M-V": {"on_each_member's_sign": {"agree": 3, "disagree": 0}, "on_each_pair's_order": {"agree": 3, "disagree": 0}, "mean_difference": 0.0733, "mean_absolute_difference_as_percent_of_the_mean_size": 2.2, "mean_absolute_difference_in_changes_between_members_as_percent_of_their_mean_size": 4.9}, "r²SCAN-D4 against ωB97M-V": {"on_each_member's_sign": {"agree": 3, "disagree": 0}, "on_each_pair's_order": {"agree": 3, "disagree": 0}, "mean_difference": 0.133, "mean_absolute_difference_as_percent_of_the_mean_size": 4.0, "mean_absolute_difference_in_changes_between_members_as_percent_of_their_mean_size": 9.9}, "B2GP-PLYP-D3(BJ) against ωB97M-V": {"on_each_member's_sign": {"agree": 3, "disagree": 0}, "on_each_pair's_order": {"agree": 3, "disagree": 0}, "mean_difference": 0.263, "mean_absolute_difference_as_percent_of_the_mean_size": 7.9, "mean_absolute_difference_in_changes_between_members_as_percent_of_their_mean_size": 12.6}, "CCSD(T) against ωB97M-V": {"on_each_member's_sign": {"agree": 2, "disagree": 0}, "on_each_pair's_order": {"agree": 1, "disagree": 0}, "mean_difference": 0.17, "mean_absolute_difference_as_percent_of_the_mean_size": 6.0, "mean_absolute_difference_in_changes_between_members_as_percent_of_their_mean_size": 0.0}}}, {"quantity": "the threshold at 0 K of dissociative ionisation, in eV", "methods_and_checks": ["A threshold is the least energy that an electron has to bring for the parts at rest, with no barrier or resonance calculated, and a negative one means that the step gives out energy. Single points in PySCF, in a triple-zeta basis with diffuse functions (quadruple zeta for CCSD(T)), on ωB97X-D3(BJ) structures, with a shared spin–orbit shift and, unless the value is vertical, zero-point energy. A member may never have been made. Each ion has the lowest form that any start reached. Other isomers weren't searched for, and may lie lower. The check that follows covers only the members that are marked as within it. On 16 measured thresholds of dissociative ionisation (of halomethanes, three hydrides and three carbonyls), ωB97M-V is off by a mean of 0.25 eV (2.1%), which passes the limit of 3% that was set beforehand, as do its trends."], "members": [{"member": "e⁻ + Ru(MeCp)2 → Ru(MeCp)⁺ + MeCp + 2 e⁻ (X = MeCp, methylcyclopentadienyl)", "ωB97M-V": 11.41, "PBE0-D3(BJ)": 11.36, "r²SCAN-D4": 11.34, "B2GP-PLYP-D3(BJ)": 11.71}, {"member": "e⁻ + Ru(MeCp)(dmpd) → Ru(MeCp)⁺ + dmpd + 2 e⁻ (X = dmpd, 2,4-dimethylpentadienyl)", "note": "In the reference determinant of B2GP-PLYP-D3(BJ), dmpd is a mixture of spins (⟨S²⟩ is 0.94, against 0.75 for a pure doublet), which makes B2GP-PLYP-D3(BJ) less sure.", "ωB97M-V": 10.68, "PBE0-D3(BJ)": 10.61, "r²SCAN-D4": 10.63, "B2GP-PLYP-D3(BJ)": 11.11}, {"member": "e⁻ + Ru(MeCp)H → Ru(MeCp)⁺ + H + 2 e⁻ (X = H)", "ωB97M-V": 8.76, "PBE0-D3(BJ)": 8.65, "r²SCAN-D4": 8.83, "B2GP-PLYP-D3(BJ)": 8.62, "CCSD(T)": 8.82}, {"member": "e⁻ + Ru(MeCp)(NH2) → Ru(MeCp)⁺ + NH2 + 2 e⁻ (X = NH2, amido)", "ωB97M-V": 9.5, "PBE0-D3(BJ)": 9.46, "r²SCAN-D4": 9.55, "B2GP-PLYP-D3(BJ)": 9.48, "CCSD(T)": 9.65}], "agreement": {"margin": 0.05, "all methods": {"on_each_member's_sign": {"agree": 4, "disagree": 0}, "on_each_pair's_order": {"agree": 6, "disagree": 0}}, "PBE0-D3(BJ) against ωB97M-V": {"on_each_member's_sign": {"agree": 4, "disagree": 0}, "on_each_pair's_order": {"agree": 6, "disagree": 0}, "mean_difference": -0.0675, "mean_absolute_difference_as_percent_of_the_mean_size": 0.7, "mean_absolute_difference_in_changes_between_members_as_percent_of_their_mean_size": 2.5}, "r²SCAN-D4 against ωB97M-V": {"on_each_member's_sign": {"agree": 4, "disagree": 0}, "on_each_pair's_order": {"agree": 6, "disagree": 0}, "mean_difference": 0.0, "mean_absolute_difference_as_percent_of_the_mean_size": 0.6, "mean_absolute_difference_in_changes_between_members_as_percent_of_their_mean_size": 5.7}, "B2GP-PLYP-D3(BJ) against ωB97M-V": {"on_each_member's_sign": {"agree": 4, "disagree": 0}, "on_each_pair's_order": {"agree": 6, "disagree": 0}, "mean_difference": 0.143, "mean_absolute_difference_as_percent_of_the_mean_size": 2.2, "mean_absolute_difference_in_changes_between_members_as_percent_of_their_mean_size": 22.2}, "CCSD(T) against ωB97M-V": {"on_each_member's_sign": {"agree": 2, "disagree": 0}, "on_each_pair's_order": {"agree": 1, "disagree": 0}, "mean_difference": 0.105, "mean_absolute_difference_as_percent_of_the_mean_size": 1.2, "mean_absolute_difference_in_changes_between_members_as_percent_of_their_mean_size": 12.2}}}, {"quantity": "the threshold at 0 K of dissociative attachment, with the electron on what remains, in eV", "methods_and_checks": ["A threshold is the least energy that an electron has to bring for the parts at rest, with no barrier or resonance calculated, and a negative one means that the step gives out energy. Single points in PySCF, in a triple-zeta basis with diffuse functions (quadruple zeta for CCSD(T)), on ωB97X-D3(BJ) structures, with a shared spin–orbit shift and, unless the value is vertical, zero-point energy. A member may never have been made. Each ion has the lowest form that any start reached. Other isomers weren't searched for, and may lie lower. Thresholds of attachment aren't checked against measurements."], "members": [{"member": "e⁻ + Ru(MeCp)2 → Ru(MeCp)⁻ + MeCp (X = MeCp, methylcyclopentadienyl)", "note": "The methods disagree on the spin of Ru(MeCp)⁻: the quintet is lower in ωB97M-V, by up to 0.05 eV. The relaxed Ru(MeCp)⁻ is taken as the triplet in every method.", "ωB97M-V": 5.5, "PBE0-D3(BJ)": 5.33, "r²SCAN-D4": 5.15, "B2GP-PLYP-D3(BJ)": 5.8}, {"member": "e⁻ + Ru(MeCp)(dmpd) → Ru(MeCp)⁻ + dmpd (X = dmpd, 2,4-dimethylpentadienyl)", "note": "The methods disagree on the spin of Ru(MeCp)⁻: the quintet is lower in ωB97M-V, by up to 0.05 eV. The relaxed Ru(MeCp)⁻ is taken as the triplet in every method. In the reference determinant of B2GP-PLYP-D3(BJ), dmpd is a mixture of spins (⟨S²⟩ is 0.94, against 0.75 for a pure doublet), which makes B2GP-PLYP-D3(BJ) less sure.", "ωB97M-V": 4.76, "PBE0-D3(BJ)": 4.58, "r²SCAN-D4": 4.44, "B2GP-PLYP-D3(BJ)": 5.2}, {"member": "e⁻ + Ru(MeCp)H → Ru(MeCp)⁻ + H (X = H)", "note": "The methods disagree on the spin of Ru(MeCp)⁻: the quintet is lower in ωB97M-V, by up to 0.05 eV. The relaxed Ru(MeCp)⁻ is taken as the triplet in every method.", "ωB97M-V": 2.84, "PBE0-D3(BJ)": 2.61, "r²SCAN-D4": 2.64, "B2GP-PLYP-D3(BJ)": 2.71, "CCSD(T)": 2.7}, {"member": "e⁻ + Ru(MeCp)(NH2) → Ru(MeCp)⁻ + NH2 (X = NH2, amido)", "note": "The methods disagree on the spin of Ru(MeCp)⁻: the quintet is lower in ωB97M-V, by up to 0.05 eV. The relaxed Ru(MeCp)⁻ is taken as the triplet in every method.", "ωB97M-V": 3.58, "PBE0-D3(BJ)": 3.42, "r²SCAN-D4": 3.37, "B2GP-PLYP-D3(BJ)": 3.57, "CCSD(T)": 3.53}], "agreement": {"margin": 0.05, "all methods": {"on_each_member's_sign": {"agree": 4, "disagree": 0}, "on_each_pair's_order": {"agree": 6, "disagree": 0}}, "PBE0-D3(BJ) against ωB97M-V": {"on_each_member's_sign": {"agree": 4, "disagree": 0}, "on_each_pair's_order": {"agree": 6, "disagree": 0}, "mean_difference": -0.185, "mean_absolute_difference_as_percent_of_the_mean_size": 4.4, "mean_absolute_difference_in_changes_between_members_as_percent_of_their_mean_size": 2.4}, "r²SCAN-D4 against ωB97M-V": {"on_each_member's_sign": {"agree": 4, "disagree": 0}, "on_each_pair's_order": {"agree": 6, "disagree": 0}, "mean_difference": -0.27, "mean_absolute_difference_as_percent_of_the_mean_size": 6.5, "mean_absolute_difference_in_changes_between_members_as_percent_of_their_mean_size": 6.1}, "B2GP-PLYP-D3(BJ) against ωB97M-V": {"on_each_member's_sign": {"agree": 4, "disagree": 0}, "on_each_pair's_order": {"agree": 6, "disagree": 0}, "mean_difference": 0.15, "mean_absolute_difference_as_percent_of_the_mean_size": 5.3, "mean_absolute_difference_in_changes_between_members_as_percent_of_their_mean_size": 22.1}, "CCSD(T) against ωB97M-V": {"on_each_member's_sign": {"agree": 2, "disagree": 0}, "on_each_pair's_order": {"agree": 1, "disagree": 0}, "mean_difference": -0.095, "mean_absolute_difference_as_percent_of_the_mean_size": 3.0, "mean_absolute_difference_in_changes_between_members_as_percent_of_their_mean_size": 12.2}}}]}